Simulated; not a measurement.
{"formula": "GeSe2", "space_group": "I-42d", "property": "point defect", "of": {"defect": "Ga on Ge's site"}, "method": {"name": "HSE06 supercell at one k-point, with the atoms relaxed from where r²SCAN+rVV10 left them after a search in PBEsol, and corrected for its size, with r²SCAN+rVV10's changes of energy in a larger supercell of 96 atoms", "program": "VASP 6.6.1, with our DFT code for the band gap and the permittivities, and pydefect 0.10.1 for the correction", "known_error": "Only two deep acceptors' levels were checked, which were 0.06 and 0.13 eV deeper than measured; it binds localised holes less deeply than our study in r²SCAN, by up to 2 eV in the widest gaps; those tests had no larger supercell and no relaxation in the hybrid."}, "notes": ["Charges from +1 to −1 were calculated, in a supercell of 48 atoms whose images lie 11.6 Å apart. There, at one mean-value k-point, away from Γ, VASP relaxed ten defect structures with PBEsol, and then, with r²SCAN+rVV10, the best at each charge that the defect held. A relaxation stops, often at its first step in the second functional, once it is predicted to gain under 4 meV more in the first or 8 meV in the second, and that gain is counted. One that runs out of steps may have up to 50 meV left. The size correction (after Kumagai and Oba) uses a static permittivity of 9.4 to 10.5 by axis.", "This Ga has no valence electron left to give once the defect's charge is −1, so at +1 the further holes are on the host's atoms, some of which may have formed a new bond. Only the nearest neighbours are listed, so longer bonds may be left out.", "The remaining notes are on the crystal's structure and ground state.", "The gap in r²SCAN+rVV10 is typically 20 to 30% too narrow, by our tests."], "caution": "Some of these results are doubtful; see the notes after them.", "values": {"host_band_gap_eV": 2.45, "stable_charges": null, "transition_levels": [{"charges": "+1/-1", "above_valence_band_eV": null, "below_conduction_band_eV": null}]}, "structure": {"cell": {"a": 5.796, "c": 9.631}, "sites": [["Ge", "4a", 0, 0, 0], ["Se", "8d", 0.2475, 0.25, 0.125]], "relaxed_in": "r²SCAN+rVV10", "starting_structure": "a calculated one from the Materials Project"}, "ground_state": {"method": "r²SCAN+rVV10", "program": "our DFT code", "energy_above_hull_meV_per_atom": 0, "magnetic_order": "none"}, "notes_on_the_results": {"notes": ["VASP then relaxed the perfect cell and four of the defect's structures in HSE06, on the same lattice but without dispersion forces. The perfect cell's atoms moved by up to 0.02 Å, which gained 0.06 eV, and the defect's structures were given the same moves beforehand. The valence-band top is the perfect cell's highest level, moved by r²SCAN's step from its k-point to the true top. The gap of 2.45 eV is HSE06's by our DFT code on r²SCAN's structure, plus the 0.08 eV by which relaxing widened it at the cell's k-point.", "With r²SCAN+rVV10, VASP also relaxed the states that are stable or nearly so in a larger supercell, of 96 atoms whose images lie 15.1 Å apart, and corrected them likewise. That changed their energies by −0.20 eV at +1, −0.02 eV at 0 and 0.00 eV at −1. HSE06 wasn't run in that cell, and its energies at those charges are given the same changes.", "As the Fermi level rises through the gap, the defect's charge seems to go from +1 to −1. (+1/−1) isn't settled: at a charge of 0, the study in r²SCAN, with self-interaction taken out, traps its hole, and the hybrid binds it less than that study does, and by under 0.6 eV if at all, starting from a structure from that study. Whatever that state's energy, the charges +1 and −1 cross 0.38 eV above the valence-band top and 2.07 eV below the conduction-band bottom, so the acceptor level is at least that deep. The charge of +1 may not be stable at all, since the state at a charge of 0 may lie lower.", "Counting from the valence-band top, the study from r²SCAN+rVV10's energies, in HSE06's gap of 2.37 eV on r²SCAN's structure, has (+1/0) unsettled at 0.01 eV; (0/−1) at 0.42 eV. That study's energy at a charge of 0 isn't plain r²SCAN's, whose self-interaction tends to spread a carrier. The trapped hole's energy is taken from its orbital, as calculated in the same structure without that carrier.", "At a charge of −1, it has 4 Se at 2.40 Å, where Ge had 4 Se at 2.36 Å. At a charge of +1, it has 4 Se at 2.30 to 2.54 Å, where Ge had 4 Se at 2.36 Å, and lies 0.8 Å off the site, and 2 Se atoms have moved 0.8 to 0.9 Å off their sites.", "The defect's own relaxation in HSE06 gained 0.01 eV at +1 and 0.01 eV at −1. With self-interaction taken out, the study in r²SCAN traps a hole 0.42 eV from the valence-band top, at a charge of 0. Methods can differ by half an eV or more on such a carrier, even on one structure.", "These further numbers aren't settled. A state at a charge of 0 isn't counted, since a carrier is bound less than in r²SCAN with its self-interaction taken out. If it is counted, then by HSE06's own states, at +1, 0 and −1, the metastable (0/−1) lies 0.27 eV above the valence-band top. At a charge of 0 another structure lies 0.01 eV lower, but there a carrier has a wide orbital, which in so small a cell gains too much by exchange with itself.", "HSE06 often makes so wide a gap too narrow, by a few tenths of an eV or, in the widest, by over 2 eV, so levels may lie further from one edge or both than is given, and one just inside the true gap may be missed."]}, "run_times": {"this_property": ["Our DFT code, r²SCAN single point, 2 runs (6 atoms): 5 s (75 k-points) and 11 s (245 k-points) on 4 vCPUs (Intel Xeon 6975P-C).", "Our DFT code, r²SCAN single point with band energies, 3 runs (6 atoms): from 4 s (5×5×5 k-mesh, bands at 4 k-points) to 8 s (75 k-points, bands at 29 k-points) on 4 vCPUs, summing to 18 s.", "Our DFT code, HSE06 single point with band energies (6 atoms, 75 k-points, bands at 8 k-points): 40 s on 16 vCPUs (AMD EPYC).", "Our DFT code, r²SCAN DFPT Γ-point phonons, permittivity and Born charges with their ground state (6 atoms, 5×5×5 k-mesh, 5×5×5 k-mesh for the density and further k-points of its own for the field's response): 64 s on 4 vCPUs (Intel Xeon 6975P-C).", "pydefect, finite-size charge corrections, 17 runs: 2 to 3 s each on 4 vCPUs (AMD EPYC), summing to 39 s.", "Its runs, timed or not, include those on the perfect crystal, and the semilocal search for the defect's structures."]}}